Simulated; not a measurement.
{"formula": "Ti2Pt2SnSi", "space_group": "Pm", "property": "point defect", "of": {"defect": "Al on Si's site", "site": ["Si", "1a", 0.2455, 0, 0.243]}, "method": {"name": "r²SCAN supercell at one k-point, searched from several starting structures in PBEsol, corrected for its size, and set against HSE06's band edges", "program": "VASP 6.6.1, with our DFT code for the band edges and the permittivity, and pydefect 0.10.1 for the correction", "known_error": "Twenty-four acceptors' levels were 0.26 eV from measured ones on average, and mostly too deep; formation energies were 0.5 eV off for Schottky and Frenkel pairs, nearly all in halides, and a like calculation of neutral oxygen vacancies was 0.8 eV off."}, "notes": ["This method can miss carriers that trap themselves on low-spin Co in its oxides, so it may miss one on Pt here, and a shallow level may in truth be deep.", "Only the nearest neighbours are listed, so longer bonds may be left out.", "The remaining notes are on the crystal's structure and ground state.", "In an intermetallic compound, boride, carbide or silicide of a transition metal, the gap in r²SCAN can be too wide as well as too narrow.", "With spin–orbit coupling a gap in r²SCAN is usually too narrow, so it needn't be nearer the real one than the gap without."], "caution": "The crystal's structure or ground state is in some doubt; see the notes after the results.", "structure": {"cell": {"a": 10.441, "b": 4.257, "c": 10.469, "beta": 109.44}, "sites": [["Ti", "1a", 0, 0, 0], ["Ti", "1a", 0.2426, 0, 0.7536], ["Ti", "1a", 0.4903, 0, 0.4848], ["Ti", "1a", 0.751, 0, 0.2467], ["Ti", "1b", 0.1201, 0.5, 0.3632], ["Ti", "1b", 0.3687, 0.5, 0.1199], ["Ti", "1b", 0.627, 0.5, 0.8765], ["Ti", "1b", 0.8658, 0.5, 0.6202], ["Pt", "1a", 0.239, 0, 0.9987], ["Pt", "1a", 0.4962, 0, 0.7466], ["Pt", "1a", 0.7326, 0, 0.4838], ["Pt", "1a", 0.9999, 0, 0.2391], ["Pt", "1b", 0.1178, 0.5, 0.6361], ["Pt", "1b", 0.3673, 0.5, 0.357], ["Pt", "1b", 0.635, 0.5, 0.1321], ["Pt", "1b", 0.882, 0.5, 0.8826], ["Sn", "1a", 0.4977, 0, -0.0001], ["Sn", "1a", 0.7478, 0, 0.7452], ["Sn", "1a", 0.9951, 0, 0.4955], ["Sn", "1b", 0.3669, 0.5, 0.6165], ["Si", "1a", 0.2455, 0, 0.243], ["Si", "1b", 0.1203, 0.5, 0.8757], ["Si", "1b", 0.619, 0.5, 0.3671], ["Si", "1b", 0.875, 0.5, 0.1223]], "relaxed_in": "r²SCAN", "starting_structure": "a calculated one from the Open Quantum Materials Database"}, "values": {"host_band_gap_eV": 1.43, "stable_charges": [0, -1], "transition_levels": [{"charges": "0/-1", "above_valence_band_eV": 0.03, "below_conduction_band_eV": 1.41, "kind": "shallow acceptor"}], "formation_energy_with_fermi_level_at_valence_band_top_eV": {"0": 0.41, "-1": 0.43}, "formation_energy_with_fermi_level_in_mid_gap_eV": -0.28, "growth_for_these_energies": {"favours_the_defect": "most", "chemical_potentials_from_elements_at_0_K_eV": {"Al": -0.81, "Si": -1.06}, "in_equilibrium_with": ["the phases into which the crystal would decompose, in its place", "solid TiPtSi from the Materials Project", "solid TiPtAl from the Materials Project"]}}, "ground_state": {"method": "r²SCAN", "program": "our DFT code", "energy_above_hull_meV_per_atom": 27, "magnetic_order": "none"}, "notes_on_the_results": {"notes": ["Charges from +1 to −1 were calculated, in a supercell of 72 atoms whose images lie 10.4 Å apart. There, at one mean-value k-point, away from Γ, VASP relaxed ten defect structures with PBEsol, and then, with r²SCAN, the best at each charge that the defect held. A relaxation stops, often at its first step in the second functional, once it is predicted to gain under 4 meV more in the first or 8 meV in the second, and that gain is counted. One that runs out of steps may have up to 50 meV left. The size correction (after Kumagai and Oba) uses a static permittivity of 23. Of three sites it is on the one that is lowest at a charge of −1, by 0.01 and 0.06 eV in PBEsol. Its other charges were started only there, and on another site its levels may differ. Of the four sites that Si has, only three were calculated.", "Aligned by the mean electrostatic potential, HSE06's valence-band top lies 0.21 eV below r²SCAN's, and its conduction-band bottom 0.22 eV above r²SCAN's, whose gap is 1.00 eV with the supercell's settings. These values leave out spin–orbit coupling, which narrows the ground state's gap by 0.12 eV. Unless it is said below, a deep level stays put while those edges move, so its depth changes by that edge's shift.", "The level (0/−1) is shallow: no deeper state of its hole was found by a search that began in PBEsol, and a hydrogen-like model with a calculated band mass of 0.98 free-electron masses binds it by roughly 0.025 eV.", "At a charge of −1, it has 4 Pt at 2.60 Å and 6 Ti at 2.94 to 2.99 Å, where Si had 4 Pt at 2.54 to 2.56 Å and 6 Ti at 2.94 to 2.99 Å.", "These energies put the crystal 27 meV per atom above its competing phases of other formulas, which is within the functional's error, so it is taken as level with them, which narrows the chemical potentials' range or fixes them.", "With the Fermi level less than 1.00 eV below the conduction-band bottom its energy is below zero, so it would form until it had pushed the Fermi level back.", "The remaining notes are on the crystal's structure and ground state.", "The ground state's band edges weren't searched for again with spin–orbit coupling, so its gap with that may be too wide."]}, "run_times": {"this_property": ["Our DFT code, r²SCAN single point (24 atoms, 24 k-points): 27 s on 4 vCPUs (AMD EPYC).", "Our DFT code, HSE06 single point with band energies (24 atoms, 48 k-points, bands at 1 k-point): 5.6 min on 32 vCPUs (Intel Xeon).", "Our DFT code, r²SCAN single point with band energies (24 atoms, 48 k-points, bands at 4 k-points): 14 s on 16 vCPUs (AMD EPYC).", "Our DFT code, r²SCAN DFPT Γ-point phonons, permittivity and Born charges with their ground state (24 atoms, 60 k-points, further k-points of its own for the field's response): 6.5 min on 16 vCPUs (AMD EPYC).", "pydefect, finite-size charge corrections, 9 runs: 2 to 3 s each on 4 vCPUs (AMD EPYC), summing to 21 s.", "Its runs, timed or not, include those on the perfect crystal, and any on an element, but not those behind its hull of competing phases."]}}